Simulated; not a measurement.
{"molecule": "SnH2Ph", "what": "The cross section and rate for the ionisation of dihydrido(phenyl)tin by electrons, with its polarisability, in the gas", "formula": "C6H7Sn", "ligands": {"Ph": "phenyl"}, "about": "Each species is calculated as one molecule in vacuum, in its lowest form found. Molecules are chosen to fill series, and some have never been made.", "series": ["The ions of MH2Ph, in the gas", "The ions of SnH2X, in the gas"], "method": {"structure": "The lowest form found of the neutral, a doublet, from starts that the learned potential OrbMol-v2 proposed. It was relaxed in ωB97X-D3(BJ), in PySCF.", "cross_section": "The binary-encounter-Bethe (BEB) model of Kim and Rudd (Phys. Rev. A 50, 3954), a formula with no fitted constant, on the binding and kinetic energies of Hartree–Fock orbitals from PySCF 2.15.1. Those are in def2-TZVP. The level with the largest share (94%) of the orbital that ωB97X-D3(BJ)'s ion lacks is moved to ωB97M-V's vertical ionisation energy, as is any that lies above that, and the others keep Hartree–Fock's energies, which are often too deep. The rates depend strongly on those levels, so they're rougher than the peak. It's the total over all the ions that a collision gives, but leaves out excitation followed by autoionisation. Orbitals of like energies are listed together. Atoms beyond Ne have that basis uncontracted, and SBKJC core potentials, after Huo and Kim (Chem. Phys. Lett. 319, 576). Ionisation from those cores is left out.", "on_G₀W₀'s_levels": "The same sum, on ωB97X-D3(BJ)'s orbitals in that basis, with their binding energies from PySCF's G₀W₀ (density-fitted, by analytic continuation), and with no level moved. Each estimates a band of the photoelectron spectrum, without spin–orbit coupling, though beyond about 20 eV a real band often breaks up into satellites. Levels that DFT puts deeper than 40 eV only keep DFT's energies, and are marked so. A level's make-up is Löwdin's, in the free atoms' orbitals. Each spin has levels of its own, which only roughly stand for the ion's multiplets.", "dipole_and_polarisability": "ωB97M-V without its VV10 term, in PySCF, with all electrons in x2c-TZVPPall and diffuse functions. The polarisability is the electronic part alone, from the dipole in small static fields."}, "checks_against_measurements": ["On 13 measured peak cross sections of main-group molecules (etchants, CO2 and halides of Si, Ga, Ge and Sn), BEB on Hartree–Fock's levels is off by a mean of 1.54 Å² (20.6%), and it misses the limits that were set beforehand (20% in values, 50% in their differences, and 85% of those with the right sign). Its mean signed error is -9.8%, and its largest is 3.71 Å². Its differences between related molecules are 38% off, and 10 of the 11 that are clearly not zero have the right sign. On those 13, BEB on G₀W₀'s levels is off by 22.7%, and misses the limits too. On 7 more (alcohols, oxides of nitrogen and C2H2), which are too few to judge, the two are off by 12.5% and 20.6%, or 16.1% and 19.5% with a rough value for SiMe4.", "The rates, and the cross sections away from the peak, aren't checked.", "On 240 measured photoelectron bands up to 20 eV, of 50 small closed-shell molecules with no metal (matched in order), G₀W₀ is off by a mean of 0.24 eV (1.6%) and at most 1.0 eV, which passes the limit of 3% that was set beforehand. On 58 measured first bands of closed shells, many with heavy atoms, G₀W₀ is off by a mean of 0.15 eV (1.3%) and at most 0.5 eV, which passes the limit of 3% that was set beforehand. Radicals' aren't checked.", "On 16 measured polarisabilities (of hydrides, halides, three metallocenes and OsO4), ωB97M-V is off by a mean of 0.31 Å³ (3.6%), which passes the limit of 6% that was set beforehand, as do its trends. It had no case like this one, so this counts as unchecked."], "vertical_ionisation_energy_eV": {"ωB97M-V": 7.52, "PBE0-D3(BJ)": 7.44, "r²SCAN-D4": 7.47, "B2GP-PLYP-D3(BJ)": 7.42, "CCSD(T)": 7.51}, "Hartree–Fock_orbitals_[binding_eV,kinetic_eV,electrons]": [[8.2, 15.1, 1, "moved to the ionisation energy"], [9.7, 28.6, 3], [9.9, 26.4, 1], [11.3, 28.6, 2], [11.8, 12.6, 1], [12.2, 12.7, 1], [13.4, 37.3, 2], [13.8, 24.0, 2], [14.6, 31.6, 2], [15.9, 32.1, 2], [16.6, 21.9, 1], [16.8, 30.6, 1], [16.9, 39.3, 2], [17.3, 28.9, 1], [17.9, 19.8, 1], [19.2, 22.9, 2], [22.2, 38.4, 4], [27.5, 42.1, 4], [31.2, 39.1, 2], [305.7, 435.9, 12]], "BEB_cross_section_Å²": {"8 eV": 0.0954, "10 eV": 0.568, "12 eV": 1.61, "15 eV": 3.71, "20 eV": 7.44, "30 eV": 12.7, "50 eV": 16.6, "70 eV": 17.2, "100 eV": 16.4, "200 eV": 12.6, "500 eV": 7.26, "1000 eV": 4.36}, "its_peak": {"eV": 68, "Å²": 17.2}, "BEB_rate_coefficient_for_Maxwellian_electrons_m³_per_s": {"kT = 2 eV": {"value": 8.9e-16, "with_the_methods'_highest_and_lowest_ionisation_energies": [8.9e-16, 9.2e-16]}, "kT = 3 eV": {"value": 5.5e-15, "with_the_methods'_highest_and_lowest_ionisation_energies": [5.5e-15, 5.6e-15]}, "kT = 5 eV": {"value": 2.9e-14, "with_the_methods'_highest_and_lowest_ionisation_energies": [2.9e-14, 3e-14]}, "kT = 10 eV": {"value": 1.3e-13, "with_the_methods'_highest_and_lowest_ionisation_energies": [1.3e-13, 1.3e-13]}}, "on_G₀W₀'s_levels": {"G₀W₀_levels_[binding_eV,kinetic_eV,electrons,make-up]": [[7.8, 15.6, 1, "60% Sn 5p"], [9.3, 29.6, 3, "97% C 2p"], [9.6, 27.5, 1, "87% C 2p"], [10.4, 30.0, 1, "56% C 2p, 20% H 1s"], [10.6, 29.3, 1, "54% C 2p, 21% H 1s"], [11.4, 13.0, 1, "62% H 1s, 35% Sn 5p"], [11.7, 13.3, 1, "62% H 1s, 34% Sn 5p"], [12.3, 37.9, 2, "69% C 2p, 30% H 1s"], [12.7, 25.8, 2, "92% C 2p"], [13.4, 31.9, 2, "64% C 2p, 25% H 1s"], [14.6, 33.0, 2, "72% C 2p, 25% H 1s"], [15.0, 39.4, 2, "94% C 2p"], [15.4, 32.6, 2, "46% C 2p, 36% H 1s"], [15.8, 20.5, 1, "35% H 1s, 31% Sn 5s"], [16.2, 20.7, 1, "32% H 1s, 30% Sn 5s"], [17.4, 21.7, 2, "54% C 2p, 25% H 1s"], [19.5, 38.9, 4, "52% C 2p, 30% C 2s"], [23.5, 42.8, 4, "60% C 2s, 28% C 2p"], [26.3, 39.6, 2, "72% C 2s"], [279.8, 435.4, 12, "99% C 1s", "DFT's"]], "BEB_cross_section_Å²": {"8 eV": 0.0435, "10 eV": 0.615, "12 eV": 1.86, "15 eV": 4.41, "20 eV": 8.83, "30 eV": 14.7, "50 eV": 18.9, "70 eV": 19.3, "100 eV": 18.3, "200 eV": 14.0, "500 eV": 7.99, "1000 eV": 4.79}, "its_peak": {"eV": 65, "Å²": 19.4}, "BEB_rate_coefficient_for_Maxwellian_electrons_m³_per_s": {"kT = 2 eV": 9.8e-16, "kT = 3 eV": 6.3e-15, "kT = 5 eV": 3.4e-14, "kT = 10 eV": 1.6e-13}, "agreement": "Its first level, at 7.75 eV, is 3% above ωB97M-V's vertical ionisation energy. Its peak is 13% above that on Hartree–Fock's levels, and its rate at kT = 3 eV is 15% above theirs."}, "in_ωB97M-V": {"dipole_moment_D": 0.87, "mean_polarisability_Å³": 17.5}, "atoms_in_ωB97X-D3(BJ)_Å": "Sn 0.000 0.000 0.000; H -0.756 1.403 -0.642; H 1.687 0.270 0.186; C -0.084 -1.054 2.899; C -0.641 -1.339 4.148; C -1.970 -1.003 4.414; C -2.742 -0.384 3.427; C -2.183 -0.100 2.179; C -0.846 -0.423 1.902; H 0.960 -1.320 2.707; H -0.034 -1.824 4.918; H -2.407 -1.226 5.391; H -3.784 -0.120 3.632; H -2.800 0.389 1.417", "run_times": ["ωB97X-D3(BJ) relaxations of a neutral species, with its vibrations, and its single points in four functionals and with spin–orbit coupling, and its ions at that structure, its Hartree–Fock orbitals and its dipole in small fields, in PySCF (14 atoms): 523 s on 8 vCPUs (AMD EPYC).", "ωB97X-D3(BJ) single points of a neutral and its cation, with the neutral's Hartree–Fock orbitals and G0W0 levels, in PySCF (14 atoms): 147 s on 8 vCPUs (Intel Xeon)."]}